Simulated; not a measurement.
{"formula": "BaN", "space_group": "C2/m", "property": "electronic permittivity and Born charges", "method": {"name": "HSE06 perturbation theory, with the ions held, on the structure from r²SCAN+rVV10, in its magnetic order and averaged over that order's domains", "program": "dft", "known_error": "In our tests of HSE06 on 15 magnetic insulators, beside four in which it gave no value or didn't finish, the electronic permittivity was typically 6% from the measured one, and no crystal's mean error was much over 10%, except in two compounds of Eu, whose values were 20 and 51% too high."}, "notes": ["The indices and the reflectance, at normal incidence, hold well below the gap and above the vibrations, and the polarisability is by Clausius and Mossotti's relation. A single permittivity is a mean over directions, and the single index and the reflectance follow from the mean electronic permittivity. The principal indices are listed lowest first, and the birefringence is their spread.", "Tensors have x along a and y in the plane of a and b, and a Born tensor is that of the atom at its site's listed position, with a row for each direction of the field. An element's sites are numbered in the structure's order.", "The structure's stability wasn't tested in HSE06.", "The remaining notes are on the crystal's structure and ground state.", "r²SCAN+rVV10 can choose the wrong magnetic order, or give one to a crystal that really has none."], "caution": "Some of these results are doubtful; see the notes after them.", "structure": {"cell": {"a": 14.244, "b": 3.953, "c": 6.813, "beta": 91.01}, "sites": [["Ba", "4i", 0.1443, 0, 0.4104], ["Ba", "4i", 0.3577, 0, 0.0912], ["N", "4i", 0.238, 0, 0.7521], ["N", "4i", 0.4846, 0, 0.4151]], "relaxed_in": "r²SCAN+rVV10", "starting_structure": "a guess, made by putting other elements into another crystal's structure, and relaxing or resizing it with learned potentials"}, "values": {"electronic_permittivity": 7.16, "refractive_index": 2.68, "principal_refractive_indices": [2.467, 2.708, 2.841], "birefringence": 0.374, "reflectance_below_the_gap": 0.208, "electronic_polarisability_Å3_per_formula_unit": 7.7, "electronic_permittivity_tensor": [[6.09, 0, -0.05], [0, 8.07, 0], [-0.05, 0, 7.33]], "born_charges_e": [{"site": "Ba1", "mean": 2.38, "tensor": [[2.66, 0, -0.34], [0, 2.46, 0], [0.04, 0, 2.02]]}, {"site": "Ba2", "mean": 2.53, "tensor": [[1.95, 0, 0.56], [0, 2.92, 0], [0.46, 0, 2.71]]}, {"site": "N1", "mean": -3.47, "tensor": [[-2.68, 0, -0.11], [0, -4.12, 0], [-0.07, 0, -3.59]]}, {"site": "N2", "mean": -1.44, "tensor": [[-1.93, 0, -0.11], [0, -1.25, 0], [-0.44, 0, -1.14]]}]}, "ground_state": {"method": "r²SCAN+rVV10", "program": "dft", "energy_above_hull_meV_per_atom": 22, "magnetic_order": "antiferromagnetic"}, "notes_on_the_results": {"notes": ["Where the gap without exact exchange is narrow or closed, as it is here, HSE06's electronic permittivity can be far off.", "The remaining notes are on the crystal's structure and ground state.", "Only estimates put some other structures of this formula higher, so one may still be lower. They rest partly on a stored DFT result in the DFT code's r²SCAN, shifted by a fit to the scale of the DFT code's r²SCAN+rVV10, and partly on a structure that a learned potential relaxed, and DFT didn't.", "Where a spin is spread over several atoms, as here, the gap in r²SCAN+rVV10 was typically about half of HSE06's in our tests."]}, "run_times": {"this_property": ["HSE06 single point (16 atoms, 3×3×3 k-mesh, spin-polarised): 35 s on 16 vCPUs (Intel Xeon).", "HSE06 DFPT permittivity and Born charges with their ground state (16 atoms, 3×3×3 k-mesh, further k-points of its own for the field's response, spin-polarised): 4.0 min on 32 vCPUs (AMD EPYC).", "Together these used 2.3 vCPU-hours."]}}